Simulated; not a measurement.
{"formula": "Gd2TeSe2", "space_group": "Immm", "property": "Mössbauer parameters", "of": {"nucleus": "155Gd"}, "method": {"name": "r²SCAN+rVV10", "program": "dft", "known_error": "In our tests its isomer shifts missed 17 measured ones by 0.02 mm/s on average, of a range of 0.7."}, "notes": ["The parameters are for atoms at rest. Velocities are for the γ ray of 86.5 keV. The coupling is eQVzz, for the ground level's tabulated quadrupole moment Q of +1270 mb (Stone, IAEA, INDC(NDS)-0833, 2021).", "The isomer shift is against a source in SmPd₃, from the density at the nucleus by a straight line that is fitted to the measured shifts of 17 sites. Thirteen of those sites are in closely related silicides, and none is in an oxide. In our tests on three metals, Vzz was 0.4 to 1.6 times the measured one.", "Spin–orbit coupling is left out, which can move the gradients at and beside Gd and Te. In our tests it moved some heavy elements' by next to nothing, and Bi's in Bi₂Se₃ by over half.", "The gradients are those of the magnetic state, whose order, uneven filling of the orbitals or slight distortion can give a site a gradient or an asymmetry that the structure's symmetry forbids.", "The remaining notes are on the crystal's structure and ground state.", "The gap in r²SCAN+rVV10 is typically 20 to 30% too narrow, by our tests.", "With spin–orbit coupling a gap in r²SCAN+rVV10 is usually too narrow, so it needn't be nearer the real one than the gap without.", "r²SCAN+rVV10 can choose the wrong magnetic order, or give one to a crystal that really has none."], "structure": {"cell": {"a": 4.278, "b": 5.674, "c": 13.457}, "sites": [["Gd", "4i", 0, 0, 0.1651], ["Te", "2b", 0, 0.5, 0.5], ["Se", "4j", 0.5, 0, 0.308]], "relaxed_in": "r²SCAN+rVV10", "starting_structure": "a calculated one, made by putting other elements into a structure from the Materials Project or the Crystallography Open Database and relaxing it with the learned potential PET-OMat"}, "values": {"sites": {"Gd": {"isomer_shift_mm_per_s": 0.54, "quadrupole_coupling_mm_per_s": 0.76, "Vzz_1e21_V_per_m2": 1.74, "asymmetry": 0.62, "Vzz_axis": "along c"}}}, "ground_state": {"method": "r²SCAN+rVV10", "program": "dft", "energy_above_hull_meV_per_atom": 33, "magnetic_order": "antiferromagnetic"}, "notes_on_the_results": {"notes": ["No hyperfine field is given, since in our tests at Eu and Gd its contact part was 3 to 8 times the whole measured field."]}, "run_times": {"this_property": ["r²SCAN+rVV10 single point with electric field gradients (10 atoms, 144 k-points, spin-polarised): 34 s on 16 vCPUs (AMD EPYC)."]}}